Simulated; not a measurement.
{"formula": "Ti2Ni2RhIrAl2", "space_group": "P-4m2", "property": "Mössbauer parameters", "of": {"nucleus": "193Ir"}, "method": {"name": "r²SCAN", "program": "dft", "known_error": "These runs use the DFT code's usual PAW data, as the ground state did."}, "notes": ["The hyperfine field rests on the calculated magnetic order, leaves out its orbital and dipolar parts, which can be as large, and isn't given as a value. It has hardly been tested at this nucleus, and may be several times off.", "Spin–orbit coupling is left out, which can move the gradients at and beside Ir. In our tests it moved some heavy elements' by next to nothing, and Bi's in Bi₂Se₃ by over half.", "The gradients are those of the magnetic state, whose order, uneven filling of the orbitals or slight distortion can give a site a gradient or an asymmetry that the structure's symmetry forbids.", "The remaining notes are on the crystal's structure and ground state.", "r²SCAN can choose the wrong magnetic order, or give one to a crystal that really has none."], "caution": "The crystal's structure or ground state is in some doubt; see the notes after the results.", "structure": {"cell": {"a": 4.241, "c": 5.992}, "sites": [["Ti", "2g", 0, 0.5, 0.2493], ["Ni", "1a", 0, 0, 0], ["Ni", "1c", 0.5, 0.5, 0.5], ["Rh", "1b", 0.5, 0.5, 0], ["Ir", "1d", 0, 0, 0.5], ["Al", "2g", 0, 0.5, 0.7517]], "relaxed_in": "r²SCAN", "starting_structure": "a calculated one from the Open Quantum Materials Database"}, "values": {"sites": {"Ir": {"isomer_shift_mm_per_s": 1.42, "quadrupole_splitting_mm_per_s": 0.11, "Vzz_1e21_V_per_m2": 0.66, "asymmetry": 0.79, "Vzz_axis": "at 22° to its shortest bond (to Ti)", "contact_hyperfine_field_T": null}}}, "ground_state": {"method": "r²SCAN", "program": "dft", "energy_above_hull_meV_per_atom": 8, "magnetic_order": "antiferromagnetic"}, "notes_on_the_results": {"notes": ["The parameters are for atoms at rest. Velocities are for the γ ray of 73 keV. The splitting has the sign of eQVzz, for the ground level's tabulated quadrupole moment Q of +751 mb (Stone, IAEA, INDC(NDS)-0833, 2021).", "At Ir the calculation gives a contact hyperfine field of size 1.5 T.", "By Löwdin's projections in the DFT code, Ir's d orbitals hold 8.08 electrons, and dxy + dx²−y² − (dxz + dyz)/2 − dz² is 0.00, with z along the axis of Vzz. These counts move charge from anions to cations, so they compare only between sites with like neighbours, and to about 0.03 electron. A positive imbalance makes Vzz more positive, but uneven p orbitals, which aren't counted, often outweigh it.", "The isomer shift is against Ir metal, from the density at the nucleus by a straight line that is fitted to the measured shifts of 7 sites. So few sites make the known error itself unsure, and five of them are complex ions, which we calculated in salts of our own choice.", "The remaining notes are on the crystal's structure and ground state.", "Calculated moments can open a gap as narrow as this crystal's in one that is really a metal, as r²SCAN's do in TaSe₂, though a real gap may also be wider."]}, "run_times": {"this_property": ["r²SCAN single point with electric field gradients (16 atoms, 225 k-points, spin-polarised): 61 s on 16 vCPUs (Intel Xeon).", "r²SCAN single point (16 atoms, 225 k-points, spin-polarised): 56 s on 16 vCPUs (AMD EPYC).", "Together these used 31 vCPU-minutes."]}}